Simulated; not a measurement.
{"formula": "Cr6AlSn", "space_group": "R-3", "property": "plasma frequency and Fermi velocity", "method": {"name": "r²SCAN", "program": "The DFT code and BoltzTraP2 26.3.1", "known_error": "In our tests on 28 metals, its plasma frequencies missed the measured ones by 13% in the median and were mostly too high, most of all in the magnets Fe and FeSn, at 1.7 and 2.6 times the measured."}, "notes": ["BoltzTraP2 interpolated the bands from 342 irreducible k-points. The sums over the Fermi surface are at 300 K, without spin–orbit coupling. The plasma frequency is Drude's, unscreened. All electrons are taken to have one mean free path λ, which isn't calculated. Correlations that make electrons heavier are left out.", "These are the figures of the magnetic order that is given, and can change much with that order.", "The remaining notes are on the crystal's structure and ground state.", "r²SCAN puts the magnetic metals Cr, Fe and Co too low in energy beside many of their compounds, so one that has been made can seem unstable, most of all where that element is among its competing phases. r²SCAN puts grey tin, the reference for Sn, about 0.1 eV per atom too far below white tin, the metal (against the real difference in Mehl et al., arXiv:2010.07168). So a metal's formation energy can be about 0.1 eV too high for each Sn atom, as our fit to measured intermetallics also finds, with a wide scatter. That changes its energy above the hull only where elemental Sn is a competing phase.", "r²SCAN can give a metal moments that are too large, or that the real one lacks, and can choose the wrong order.", "r²SCAN's large moments on Cr made several metals' volumes over 5% too large in our tests."], "values": {"plasma_frequency_eV": 1.81, "rms_fermi_velocity_1e5_m_per_s": 1.99, "resistivity_times_mean_free_path_1e-16_ohm_m2": 32.2, "lowest_plasma_frequency_eV": 1.78, "highest_plasma_frequency_eV": 1.86, "resistivity_times_mean_free_path_along_best_axis_1e-16_ohm_m2": 30.7, "resistivity_times_mean_free_path_along_worst_axis_1e-16_ohm_m2": 35.7}, "structure": {"cell": {"a": 7.132, "c": 8.53}, "sites": [["Cr", "18f", 0.0077, 0.2725, 0.7503], ["Al", "3a", 0, 0, 0], ["Sn", "3b", 0, 0, 0.5]], "relaxed_in": "r²SCAN", "starting_structure": "a guess, made by putting other elements into a structure that a learned potential had relaxed, and scaling its cell"}, "ground_state": {"method": "r²SCAN", "program": "dft", "energy_above_hull_meV_per_atom": 163, "magnetic_order": "antiferromagnetic"}, "notes_on_the_results": {"notes": ["The plasma frequency is 1.78 eV in the ab plane and 1.86 along c, with a root mean square of 1.81. On their own k-mesh, these sums have 0.49 states per eV and atom at the Fermi level.", "The resistivity times λ is 30.7 × 10⁻¹⁶ Ω m² in the ab plane and 35.7 along c, with a harmonic mean of 32.2.", "The remaining notes are on the crystal's structure and ground state.", "The crystal's relaxation began in space group Pm-3 with 8 atoms in the primitive cell, and didn't keep that symmetry."]}, "run_times": {"this_property": ["r²SCAN single point with band energies, 3 runs (8 atoms, 686 k-points, spin-polarised): from 30 s (bands at 112 k-points) to 51 s (bands at 320 k-points) on 16 vCPUs (Intel Xeon), summing to 2.1 min.", "BoltzTraP2, band interpolation and Boltzmann transport, 2 runs (8 atoms, 6 bands): 3 s (112 irreducible k-points) and 3 s (342 irreducible k-points) on 4 vCPUs (AMD EPYC).", "Together these used 34 vCPU-minutes."]}}